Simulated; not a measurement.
{"formula": "CuZrTiS4", "space_group": "Imma", "property": "magnetic moments under pressure", "method": {"name": "r²SCAN, from cells of slightly less and more volume with the shape and atoms relaxed, at 0 K", "program": "dft", "known_error": "In our tests of r²SCAN on three strongly magnetic metals, the net moment's fall with pressure was within 12% of the measured one in two of them, but three times too small in YFe₂, and in 29 crystals whose d ln m/d ln V was 1 or more, another meta-GGA found no magnetic order in half, and typically differed by a factor of two in the rest."}, "notes": ["The remaining notes are on the crystal's structure and ground state.", "Without a U, r²SCAN can turn an insulating sulfide or selenide with moments into a metal, as r²SCAN did GaV₄S₈ in our tests, though most such metals had no gap in HSE06 either."], "caution": "The crystal's structure or ground state is in some doubt; see the notes after the results.", "structure": {"cell": {"a": 7.142, "b": 7.317, "c": 10.186}, "sites": [["Cu", "4e", 0, 0.25, 0.631], ["Zr", "4a", 0, 0, 0], ["Ti", "4c", 0.25, 0.25, 0.25], ["S", "8h", 0, 0.014, 0.2517], ["S", "8i", 0.2495, 0.25, 0.4931]], "relaxed_in": "r²SCAN", "starting_structure": "a calculated one from the Materials Project"}, "values": {"log_moment_slope_with_log_volume": 2.53, "hydrostatic_bulk_modulus_GPa": 93.5}, "ground_state": {"method": "r²SCAN", "program": "dft", "energy_above_hull_meV_per_atom": 5, "magnetic_order": "ferromagnetic", "kind_of_order_is_decided_in_this_method": false}, "notes_on_the_results": {"notes": ["With 2% less and more volume (steps of 0.02 in ln V), and the shape and atoms relaxed, in the same magnetic order, the pressure changes by +1.96 and −1.78 GPa, which is a bulk modulus of 93.5 GPa. Each 1% of volume changes a by 0.36%, b by 0.31% and c by 0.33%.", "The integral of the spin density's size, which is 0.13 μB per atom, changes by −5.43% when squeezed and by +4.67% when stretched, so d ln m/d ln V is 2.53. The net moment changes by −0.032 and +0.026 μB per formula unit.", "The remaining notes are on the crystal's structure and ground state.", "The magnetic order is undecided, since the lowest states are too close to rank with confidence. DFT often gives a metal weak moments that the real one lacks, so this one's may not be real."]}, "run_times": {"this_property": ["r²SCAN relaxation in a fixed cell, 6 runs (14 atoms, 7×7×7 k-mesh, spin-polarised): from 31 s (2 steps) to 80 s (4 steps) on 16 vCPUs (Intel Xeon), summing to 4.7 min."]}}